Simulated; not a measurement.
{"formula": "KCuPaSe3", "space_group": "Cmcm", "property": "band gap", "method": {"name": "HSE06, without phonons or spin–orbit coupling", "program": "dft", "known_error": "We have no test on such magnets, and in our tests on four magnetic dioxides of actinides HSE06 missed the measured gap by 0.3 eV on average."}, "notes": ["Whether the gap is direct is judged in the zone of the magnetic cell, which is twice as large as the crystal's primitive cell and folds its bands.", "Spin–orbit coupling, which is left out, splits a partly filled f shell, and may change this gap markedly.", "The remaining notes are on the crystal's structure and ground state.", "Few compounds of Pa have been made, so a missing competing phase is likelier than usual.", "A partly filled 5f shell has several states in r²SCAN, and a calculation can end in one that is up to 0.1 eV per atom above the lowest, with another gap and another ranking of the magnetic orders.", "r²SCAN puts the filled 5f levels of protactinium too high and the empty ones too low, so the real gap may be much wider than r²SCAN's.", "r²SCAN+rVV10 can choose the wrong magnetic order, or give one to a crystal that really has none."], "caution": "The crystal's structure or ground state is in some doubt; see the notes after the results.", "values": {"band_gap_eV": 2.07, "gap_type": "indirect", "least_direct_gap_eV": 2.11, "band_gap_with_spin_orbit_eV": null}, "structure": {"cell": {"a": 4.141, "b": 14.229, "c": 10.754}, "sites": [["K", "4c", 0, 0.2543, 0.25], ["Cu", "4c", 0, 0.5325, 0.25], ["Pa", "4a", 0, 0, 0], ["Se", "4c", 0, 0.9328, 0.25], ["Se", "8f", 0, 0.3693, 0.5648]], "relaxed_in": "r²SCAN+rVV10", "starting_structure": "a calculated one from the Open Quantum Materials Database"}, "ground_state": {"method": "r²SCAN+rVV10", "program": "dft", "energy_above_hull_meV_per_atom": 0, "band_gap_eV": 0.75, "band_gap_with_spin_orbit_eV": 0.61, "magnetic_order": "antiferromagnetic"}, "notes_on_the_results": {"notes": ["HSE06 with spin–orbit coupling isn't set up here for magnets. The change that the coupling makes in r²SCAN+rVV10 would leave a gap of 1.93 eV, but what it does to this partly filled shell there needn't hold in HSE06.", "The remaining notes are on the crystal's structure and ground state.", "The ground state's moments on protactinium are the spins alone, without the orbital moments that spin–orbit coupling brings. The real moments on protactinium, and their order, may be quite different, or they may vanish.", "The ground state's band edges weren't searched for again with spin–orbit coupling, so its gap with that may be too wide."]}, "run_times": {"this_property": ["HSE06 single point with band energies, 2 runs (24 atoms, 12 k-points, bands at 8 k-points, spin-polarised): 14 to 36 min each on 32 vCPUs (Intel Xeon).", "PBEsol+U single point, with its SCF unconverged (24 atoms, 4 k-points, spin-polarised): 2.5 min on 4 vCPUs (Intel Xeon).", "PBEsol+U single point, 2 runs (24 atoms, 4 k-points, spin-polarised): 26 s to 6.0 min each on 4 vCPUs (Intel Xeon).", "PBEsol+U search for the lowest filling of the orbitals (24 atoms, 4 k-points, spin-polarised, light settings): 3.0 min on 4 vCPUs (Intel Xeon).", "Together these used 27 vCPU-hours."]}}